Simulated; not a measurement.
{"formula": "NaLaEuH6", "space_group": "P3", "property": "relaxed structure and formation energy", "method": {"name": "r²SCAN", "program": "dft", "known_error": "On compounds other than oxides and halides in our tests, it missed measured formation enthalpies by 0.06 eV per atom and volumes by 1.6% on average. Its competing phases and elements may have used any of our builds. Put on one zero, their energies agreed within 0.13 meV per atom in nine of ten, but about one magnetic run in fifty ended in another state."}, "notes": ["A learned potential took the relaxation's first steps, and DFT finished it. No distortion of lower symmetry was looked for, except any that an order of spins or orbitals brings, so the crystal may be unstable against one.", "The hull is built from a list of measured and predicted phases of these elements, in the same method. Most of those were relaxed by a learned potential and then loosely by DFT, which in a few left the potential's cell as it was.", "The formation energy leaves out zero-point energy, which matters with so much hydrogen.", "A label such as H1 counts that element's sites, in the structure's order.", "Our list of phases has no other structure of this formula, so none was compared.", "r²SCAN can make the volume of a compound of divalent Eu 5% too small.", "r²SCAN can choose the wrong magnetic order, or give one to a crystal that really has none."], "structure": {"cell": {"a": 6.047, "c": 3.799}, "sites": [["Na", "1a", 0, 0, 0], ["La", "1b", "1/3", "2/3", 0.3459], ["Eu", "1c", "2/3", "1/3", 0.8313], ["H", "3d", 0.095, 0.4109, 0.8468], ["H", "3d", 0.3799, 0.2944, 0.331]], "relaxed_in": "r²SCAN", "before_relaxation": {"source": "a calculated one, made by putting other elements into a structure from the Materials Project or the Crystallography Open Database and relaxing it with the learned potential PET-OMat", "space_group": "P3", "cell": {"a": 6.039, "c": 3.824}, "sites": [["Na", "1a", 0, 0, 0], ["La", "1b", "1/3", "2/3", 0.3005], ["Eu", "1c", "2/3", "1/3", 0.787], ["H", "3d", 0.0963, 0.4084, 0.8021], ["H", "3d", 0.3882, 0.2997, 0.2865]]}}, "values": {"formation_energy_eV_per_atom": -0.591, "energy_above_hull_meV_per_atom": 9, "cohesive_energy_eV_per_atom": 2.95, "band_gap_eV": 0.41, "gap_is_direct": true, "least_direct_gap_eV": 0.41, "density_g_per_cm3": 4.42, "volume_Å3_per_atom": 13.37, "magnetic_order": "ferromagnetic", "kind_of_order_is_decided_in_this_method": true, "net_moment_μB_per_formula_unit": 7.0, "dimensions_of_bonding": 3, "is_polar": true, "nearest_neighbours_Å": {"Na–H": 2.33, "Eu–H": 2.39, "La–H": 2.41}, "neighbours": {"Na": "6 H (3 at 2.33 and 3 at 2.44 Å)", "La": "9 H (3 at 2.41 and 6 at 2.42 Å), 3 Na at 3.73 Å, 2 La at 3.80 Å and 6 Eu (3 at 3.95 and 3 at 4.00 Å)", "Eu": "9 H (3 at 2.39 and 6 at 2.50 Å), 3 Na at 3.55 Å, 2 Eu at 3.80 Å and 6 La (3 at 3.95 and 3 at 4.00 Å) [EuH₉ tricapped trigonal prism]", "H1": "1 Na at 2.33 Å, 1 Eu at 2.39 Å and 2 La at 2.42 Å", "H2": "1 La at 2.41 Å, 1 Na at 2.44 Å and 2 Eu at 2.50 Å"}, "shortest_distances_of_other_pairs_Å": {"Na–Na": 3.8}, "lowest_mixture_of_other_formulas": [{"formula": "La2EuH8", "space_group": "Immm", "share_of_atoms": 0.611, "formation_energy_eV_per_atom": -0.69, "structure_is_by_analogy": true}, {"formula": "NaH", "space_group": "Fm-3m", "share_of_atoms": 0.222, "formation_energy_eV_per_atom": -0.288, "structure_is_from": "the Materials Project"}, {"formula": "EuH2", "space_group": "Pnma", "share_of_atoms": 0.167, "formation_energy_eV_per_atom": -0.683, "structure_is_from": "the Materials Project"}], "energy_above_that_mixture_meV_per_atom": 9}, "notes_on_the_results": {"notes": ["Through its 6 H, Na shares edges with 3 La and 3 Eu, and corners with 3 La and 3 Eu. Through its 9 H, La shares faces with 2 La, edges with 3 Na and 6 Eu, and corners with 3 Na. Through its 9 H, Eu shares faces with 2 Eu, edges with 3 Na and 6 La, and corners with 3 Na.", "The formation energy is relative to bcc Na, double hcp La, distorted bcc Eu (antiferromagnetic in r²SCAN) and H₂ molecules.", "The band gap is direct, at a point near k = (0.67, −0.33, 0.32). Both edges of the gap belong to the majority spin. The valence bands are as high at L, to within 0.01 eV. r²SCAN puts europium's filled 4f states too high, so the real gap may be much wider than r²SCAN's. Here k is in the reciprocal axes of the conventional cell."]}, "run_times": {"relaxation_and_ground_state": ["r²SCAN single point, 6 runs (spin-polarised): from 8 s (9 atoms, 128 k-points, light settings) to 19 s (9 atoms, 384 k-points) on 4 vCPUs, summing to 70 s.", "r²SCAN single point, 7 runs (spin-polarised): from 6 s (18 atoms, 56 k-points, light settings) to 46 s (36 atoms, 96 k-points) on 16 vCPUs, summing to 1.9 min.", "r²SCAN relaxation (9 atoms, 162 k-points, spin-polarised, 6 steps): 14 s on 16 vCPUs (AMD EPYC).", "r²SCAN single point with band energies, 2 runs (9 atoms, 384 k-points, spin-polarised): 10 s (bands at 32 k-points) and 17 s (bands at 192 k-points) on 16 vCPUs.", "Together these used 45 vCPU-minutes."]}}